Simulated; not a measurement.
{"formula": "Ba2Pt2Sn", "space_group": "C2/c", "property": "electric field gradients and quadrupole couplings", "method": {"name": "r²SCAN", "program": "dft", "known_error": "These runs use's own PAW data, which differ from the ground state's."}, "notes": ["The gradients are for atoms at rest. Vzz is the tensor's principal value of largest size. A coupling is the size of eQVzz/h, for the isotope's tabulated quadrupole moment Q (Stone, IAEA, INDC(NDS)-0833, 2021).", "Spin–orbit coupling is left out, which can move the gradients at and beside Pt and Sn. In our tests it moved some heavy elements' by next to nothing, and Bi's in Bi₂Se₃ by over half.", "We haven't compared a gradient at Pt with measurement, so the known error doesn't cover it."], "caution": "Some of these results are doubtful; see the notes after them.", "values": {"sites": {"Ba": {"Vzz_1e21_V_per_m2": -13.0, "asymmetry": 0.82, "isotope": "137Ba", "quadrupole_coupling_size_MHz": 74.5, "highest_NQR_line_MHz": 41.2}, "Pt": {"Vzz_1e21_V_per_m2": 33.0, "asymmetry": 0.32, "Vzz_axis": "at 88° to its shortest bond (to Sn)"}, "Sn": {"Vzz_1e21_V_per_m2": -4.56, "asymmetry": 0.85}}}, "structure": {"cell": {"a": 10.488, "b": 6.276, "c": 8.579, "beta": 102.95}, "sites": [["Ba", "8f", 0.1467, 0.1385, 0.1443], ["Pt", "8f", 0.1363, 0.3668, 0.4947], ["Sn", "4e", 0, 0.6207, 0.25]], "relaxed_in": "r²SCAN", "starting_structure": "a calculated one from the Alexandria database"}, "ground_state": {"method": "r²SCAN", "program": "dft", "energy_above_hull_meV_per_atom": 49, "magnetic_order": "none"}, "notes_on_the_results": {"notes": ["By Löwdin's projections in the DFT code, Pt's d orbitals hold 9.11 electrons, and dxy + dx²−y² − (dxz + dyz)/2 − dz² is −0.12, with z along the axis of Vzz. These counts move charge from anions to cations, so they compare only between sites with like neighbours, and to about 0.03 electron. A positive imbalance makes Vzz more positive, but uneven p orbitals, which aren't counted, often outweigh it.", "The gradient at Pt is what is left of large parts that cancel.", "At Ba and Sn, a coarser mesh of k-points may change the gradient by up to a quarter, or by 0.04 × 10²¹ V/m² where it is small.", "Where the asymmetry is near 1, Vzz's sign and axis say little."]}, "run_times": {"this_property": ["r²SCAN single point with electric field gradients (10 atoms, 1,568 k-points): 95 s on 16 vCPUs (Intel Xeon).", "r²SCAN single point with electric field gradients on a coarser k-mesh as a check (10 atoms, 672 k-points): 3.0 min on 4 vCPUs (Intel Xeon).", "r²SCAN single point (10 atoms, 320 k-points): 17 s on 16 vCPUs (AMD EPYC).", "Together these used 42 vCPU-minutes."]}}